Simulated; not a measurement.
{"formula": "YCuS2", "space_group": "Pnma", "property": "point defect", "of": {"defect": "S vacancy", "site": ["S", "4c", 0.2979, 0.25, 0.2562]}, "method": {"name": "r²SCAN supercell at one k-point, searched from several starting structures in PBEsol, corrected for its size, and set against HSE06's band edges", "program": "VASP 6.6.1, with our DFT code for the band edges and the permittivity, and pydefect 0.10.1 for the correction", "known_error": "Seven anion vacancies' levels were 0.6 eV from measured ones on average; formation energies were 0.5 eV off for Schottky and Frenkel pairs, nearly all in halides, and a like calculation of neutral oxygen vacancies was 0.8 eV off."}, "notes": ["The remaining notes are on the crystal's structure and ground state.", "r²SCAN puts Cu's and Ag's filled d levels too high, so such a compound's gap is typically 0.6 to 1.1 eV too narrow, and can close."], "caution": "Some of these results are doubtful; see the notes after them.", "structure": {"cell": {"a": 13.454, "b": 3.946, "c": 6.245}, "sites": [["Y", "4c", 0.1345, 0.25, 0.0023], ["Cu", "4c", 0.4565, 0.25, 0.1218], ["S", "4c", 0.2979, 0.25, 0.2562], ["S", "4c", 0.4612, 0.25, 0.7461]], "relaxed_in": "r²SCAN", "starting_structure": "a measured one from the Crystallography Open Database"}, "values": {"host_band_gap_eV": 2.67, "stable_charges": [2, 0], "further_charges_may_be_stable": true, "transition_levels": [{"charges": "+2/0", "above_valence_band_eV": 1.31, "below_conduction_band_eV": 1.36}], "formation_energy_with_fermi_level_at_valence_band_top_eV": {"+2": 0.65, "+1": 2.06, "0": 3.27, "-1": 6.0, "-2": 8.98}, "formation_energy_with_fermi_level_in_mid_gap_eV": 3.27, "growth_for_these_energies": {"favours_the_defect": "most", "chemical_potentials_from_elements_at_0_K_eV": {"S": -0.79}, "in_equilibrium_with": ["elemental Cu", "solid Y₂S₃ (structure by analogy)"]}, "opposite_growth": {"chemical_potentials_from_elements_at_0_K_eV": {"S": -0.35}, "in_equilibrium_with": ["solid Y₂S₃ (structure by analogy)", "solid CuS from the Materials Project"], "adds_to_formation_energy_eV": 0.43}, "capture_of_a_carrier": {"charge_before": 1, "captures": "hole", "zero_phonon_line_eV": 1.4, "relaxation_energy_eV": 0.64, "mean_phonon_energy_meV": 19, "huang_rhys_factor": 33.9, "classical_barrier_to_nonradiative_capture_eV": 0.23, "emission_peak_if_radiative_eV": 0.76, "emission_width_at_300_K_eV": 0.44}}, "ground_state": {"method": "r²SCAN", "program": "our DFT code", "energy_above_hull_meV_per_atom": 0, "magnetic_order": "none"}, "notes_on_the_results": {"notes": ["Charges from +2 to −2 were calculated, in a supercell of 64 atoms whose images lie 10.1 Å apart. There, at one mean-value k-point, away from Γ, VASP relaxed 13 defect structures with PBEsol, and then, with r²SCAN, the best at each charge that the defect held. A relaxation stops, often at its first step in the second functional, once it is predicted to gain under 4 meV more in the first or 8 meV in the second, and that gain is counted. One that runs out of steps may have up to 50 meV left. The size correction (after Kumagai and Oba) uses a static permittivity of 13.3 to 16.0 by axis. Of two sites it is on the one that is lowest at a charge of +2, by 0.27 eV in PBEsol. Its other charges were started only there, and on another site its levels may differ.", "Aligned by the mean electrostatic potential, HSE06's valence-band top lies 0.65 eV below r²SCAN's, and its conduction-band bottom 0.10 eV above r²SCAN's, whose gap is 1.92 eV with the supercell's settings. Unless it is said below, a deep level stays put while those edges move, so its depth changes by that edge's shift.", "The level (+2/0) takes more than one electron at once, but there the charge +1 lies 0.10 eV higher, so near that a negative U isn't shown. No negative state was found to be stable in the gap (though the crossing (0/−1) lies only 0.07 eV inside the conduction band).", "At a charge of +2, its nearest Cu (at first 2.29 Å away) moves about 0.65 Å outwards, and its 3 nearest Y (at first 2.66 to 2.71 Å away) move about 0.3 Å outwards. At a charge of 0, one Cu atom nearby moves 1.2 Å towards the site, and then has 1 S at 2.55 Å and 3 Y at 2.98 to 3.08 Å.", "At a charge of +1 the defect can capture a hole from the valence-band top, which frees 1.40 eV. The atoms then move, by 5.6 amu^½ Å in mass-weighted distance, and give 0.64 eV to phonons, so the emission peaks at 0.76 eV. Of that relaxation, 0.12 eV is the correction for the cell's size, mostly for the ions' polarisation beyond it. The motion and its forces are only those within the cell. By the forces that set off that motion, the phonons' mean energy is 19 meV, and so the Huang–Rhys factor is 34. That makes the band 0.26 eV wide at half its height in the cold, and 0.44 eV at 300 K. The two states' parabolas cross 0.23 eV up, which is the classical barrier to capture without light. Any error in HSE06's gap passes into these energies. This capture is at the level (+2/+1), 1.40 eV above the valence-band top and 1.26 eV below the conduction-band bottom. That isn't among the levels above, since the state at a charge of +1 misses being stable by 0.10 eV where it comes nearest. In that state, with one unpaired electron and 63% of the atoms' spin on two Y and one Cu, its nearest Cu (at first 2.29 Å away) moves about 0.15 Å outwards, and its 3 nearest Y (at first 2.66 to 2.71 Å away) move about 0.1 Å outwards. Stiff modes rule the phonons' mean energy, so the Huang–Rhys factor is a lower bound. In our tests in GaN, this method's emission peaks were 0.15 to 0.9 eV too low.", "A separate search, for the crystal's doping limits, found this defect lower, with a formation energy at the valence-band top of 5.16 eV at a charge of −1, 7.56 eV at −2 and 10.59 eV at −3, though perhaps on another site. So a stable charge or a level may be missing or wrong here.", "Only the nearest neighbours are listed, so longer bonds may be left out. HSE06 often makes so wide a gap too narrow, by a few tenths of an eV or, in the widest, by over 2 eV, so levels may lie further from one edge or both than is given, and one just inside the true gap may be missed. The edges' error also passes into the formation energies of charged states, and of those with a shallow or localised carrier.", "Another form of this crystal is 1 meV per atom lower, so this one may be unstable to a distortion that this supercell can't hold."]}, "run_times": {"this_property": ["Our DFT code, r²SCAN single point (16 atoms, 30 k-points): 10 s on 4 vCPUs (AMD EPYC).", "Our DFT code, HSE06 single point with band energies (16 atoms, 30 k-points, bands at 4 k-points): 1.8 min on 16 vCPUs (AMD EPYC).", "Our DFT code, r²SCAN single point with band energies (16 atoms, 64 k-points, bands at 4 k-points): 16 s on 4 vCPUs (AMD EPYC).", "Our DFT code, r²SCAN DFPT Γ-point phonons, permittivity and Born charges with their ground state (16 atoms, 48 k-points, further k-points of its own for the field's response): 88 s on 16 vCPUs (AMD EPYC).", "pydefect, finite-size charge corrections, 17 runs: 2 to 3 s each on 4 vCPUs, summing to 38 s.", "Its runs, timed or not, include those on the perfect crystal, and any on an element, but not those behind its hull of competing phases."]}}